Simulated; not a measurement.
{"defect": "a vacancy of Si", "place": "3.4 Å into the Si from interface 1, Si(001) under SiO₂", "stack": "SiO₂ on Si(001) (model 3)", "series": ["the Si vacancy in a stack of SiO₂ on Si(001) (model 3), by its depth at interface 1, Si(001) under SiO₂"], "model": "The clean cell has 208 atoms and is 10.9 × 10.9 Å in the plane. It repeats 18 Å of Si and 12 Å of amorphous SiO₂, with no vacuum. In the plane the Si has r²SCAN's lattice constant (a = 5.444 Å). The film is one small, fully bonded network of about 2.2 g/cm³, which stands in for the glass. The channel's atoms with one, two and three bonds to O number 2, 5 and 2 at interface 1, and 2, 5 and 0 at interface 2. The cell is one of 48 networks that were annealed by switching bonds under a model of springs, with six H atoms on chosen sorts of site. The learned potential PET-MAD relaxed the lowest, and r²SCAN chose among eight for a low energy, a clean gap, a small field in the channel and a usual density. The cell was aged until 47 anneals and pushes with PET-MAD proposed nothing that r²SCAN put 0.01 eV lower. r²SCAN then relaxed its atoms and its period. A real interface has many local structures, and this is only one. The disorder of so small a cell leaves a built-in field of about 0.5 V/nm in the film, in HSE06, which shifts its levels with depth.", "method": "Plane-wave PAW DFT in our DFT code, with waves that fade out about a cutoff of 510 eV and end at 561, the one k-point (¼, ¼, ¼) and 0.01 eV of Gaussian smearing. The meta-GGA r²SCAN and the screened hybrid HSE06 each relaxed all the atoms, at a fixed lattice. The learned potential PET-MAD, which knows no charge, relaxed 70 starts near this site and proposed 30 forms. Rough neutral single points, and then the relaxed states' orbitals, suggested which charges could be stable with the Fermi level between about -0.2 and 1.4 eV on HSE06's scale below. No charge past ±4 was tried, nor past ±2 in a cell that differs from the clean one only by an O atom or an added H. r²SCAN relaxed the likeliest forms, and some that were built by rule, with the charge +4, +3, +2, +1, 0, −1, −2, −3 or −4. In each charge that it held, it also relaxed any new form among the lowest two that another learned potential found from those forms and 32 or more distortions. That search had two rounds, whose starts and forms are counted together, repeats included. The second had more and other distortions, and handed up to twice as many forms to r²SCAN. HSE06 relaxed the lowest of them and further starts, with the charge +2, +1, 0, −1 or −2. Each charge's lowest state was then solved again, in every functional, with a free spin and a search for lower electronic states. A charge counts only if it stays at the defect. Its periodic images are removed by this study's own solution of Komsa and Pasquarello's model, with a Gaussian charge and a fitted dipole between layers of calculated permittivity, lined up at the far atoms. As a check, HSE06 relaxed each state again in a cell of twice the area, without that search. A layer's band edges are calculated apart, in the same functional on a k-mesh, and lined up by the potential at its inner atoms. They are the bulk material's, and lack a thin layer's confinement, though a monolayer's are those of the lone sheet. A crystal's have r²SCAN's shift from spin–orbit coupling, which nothing else has, and a glass's lie in the tails of its bands. No energy has vibrations or temperature.", "known_errors": "Against 10 measured levels of dangling bonds at Si and SiC under SiO₂, HSE06 was 0.58 eV off on average (28% of the gap). That failed our check, as it did no better between like cases than predicting no change. On Si its +1/0 levels were on average 0.31 eV too low (28%), and its 0/−1 levels 0.13 eV too high (12%). On SiC those of a C adatom over a second-layer C, which may not be the measured centre, were 2.01 eV too high (62%). Against 46 measured levels of main-group defects in bulk crystals, placed in the middle of such stacks' channels, HSE06 gave a value for 43, and was 0.13 eV off on average (7% of the gap). That missed our marks, but beat predicting no change between like cases. Against 24 measured levels of transition metals placed likewise, HSE06 was 0.18 eV off on average (13% of the gap). That passed our check. Against 9 measured levels in insulators, which are less surely assigned, HSE06 gave a value for 7, and was 0.54 eV off on average (8% of the insulator's calculated gap), mostly too low. That missed our marks, but beat predicting no change between like cases. Against 36 measured valence offsets at insulators, HSE06 was 0.73 eV off on average (36% of their size), mostly too low. That missed our marks, but beat predicting no change between like cases. HSE06's isotropic hyperfine couplings were a median of 22% from 9 measured ones. That missed our marks, but beat predicting no change between like cases. This stack's HSE06 barrier for holes from Si into amorphous SiO₂, as a mean over its interfaces, is 0.69 eV (15%) under the median of 4 laboratories' measurements. This stack's HSE06 barrier for electrons from the valence edge of Si into amorphous SiO₂, as a mean over its interfaces, is 0.55 eV (13%) under the median of 2 laboratories' measurements. A 4×4 k-mesh moved r²SCAN's formation energies of seven defects by up to 0.03 eV (about 1%) in a stack on Si that is 12 Å wide, and a Si vacancy's by 0.18 eV (about 5%) in one of 11 Å. The search for forms had one round unless the method says two, and it can miss a lower one, above all in a glass. After one round, a harder search put some charge over 0.1 eV lower in r²SCAN in 18 of 70 random defects, by 0.55 eV on average (19% of those formation energies) and up to 1.3. After two, a third round did so in 8 of 50 others, by 0.47 eV on average (23% of those formation energies) and up to 1.0. A state with fewer than two unpaired electrons had our DFT code's light search for lower electronic states, and its standard one lowered none of 180 such states. In 139 defects, VASP's r²SCAN levels on the same structures differed by 0.02 eV on average (0.8% of the first layer's HSE06 gap).", "notes": ["In r²SCAN charge +1 lies 0.15 eV lower, by its relaxation alone, once the defect has moved to a site nearby, which isn't counted here.", "In r²SCAN charge 0 lies 0.69 eV lower, by its relaxation alone, once the defect has moved to a site nearby, which isn't counted here.", "In r²SCAN charge +2 is the lowest in part of the gap, by its relaxation alone, once the defect has moved to a site nearby, which isn't counted here.", "In HSE06 these atoms have left their sites in the clean stack, by up to 2.1 Å: in charge 0, −1 and −2, Si95 and Si98. The energies and levels of such a charge include that rearrangement.", "In charge −2 the atoms ended in different forms in HSE06 and r²SCAN, so part of their difference is one of structure.", "At a level outside the gap of Si, one of the two charges would in time give its carrier to those bands. It stays at the defect here, since this thin cell's gap is wider or its own atoms hold it."], "conventions": "Edges, levels and orbitals count from each functional's own valence edge of Si, where that layer comes nearest to the defect. A formation energy has the Fermi level there, and exchanges atoms with Si. A solid element has its r²SCAN structure, a dense k-mesh, and no spin unless it's Cr, Mn, Fe, Co or Ni. Atoms keep their numbers in the clean stack. The near atoms' places count from the defect's centre, with z across the layers. Each is at its periodic image nearest that, so a bond may cross the cell's edge. An IAO charge is an atom's charge in our DFT code's intrinsic atomic orbitals. A distortion includes any shift of whole layers against each other, which so small a cell can exaggerate.", "the_site_in_the_clean_stack_in_HSE06": {"atoms": [{"atom": "Si85", "bonds_angstrom": ["Si 2.350", "Si 2.363", "Si 2.392", "Si 2.393"], "bond_angles_degrees": [104.8, 105.4, 107.6, 108.4, 113.7, 116.6], "iao_charge": 0.01}], "distances_between_its_neighbours_angstrom": [3.76, 3.78, 3.8, 3.85, 4.01, 4.05]}, "band_edges_eV": {"HSE06": {"Si": {"valence": 0.0, "conduction": 1.13}, "amorphous SiO₂": {"valence": -3.42, "conduction": 4.05}}, "HISS": {"Si": {"valence": 0.0, "conduction": 1.41}, "amorphous SiO₂": {"valence": -3.92, "conduction": 4.62}}, "TASK": {"Si": {"valence": 0.0, "conduction": 1.0}, "amorphous SiO₂": {"valence": -3.23, "conduction": 5.27}}, "r²SCAN": {"Si": {"valence": 0.0, "conduction": 0.76}, "amorphous SiO₂": {"valence": -2.84, "conduction": 3.52}}, "G₀W₀ from HSE06, in the bulk crystal, on HSE06's scale, with no like correction to the defect's levels": {"known_error": "G₀W₀'s edges aren't shown to be better than the hybrids'. It has no vertex terms or vibrations, its gap of Si is 1.41 eV, or 26% over the 1.12 measured at room temperature, and a start from r²SCAN made seven crystals' gaps 6 to 15% narrower.", "Si": {"valence": -0.55, "conduction": 0.86}}}, "lowest held charges as the Fermi level rises through the gap of Si": {"HSE06": ["0", "−1"], "HISS": ["0", "−1"], "TASK": ["0", "−1"], "r²SCAN": ["0", "−1"]}, "charge_transition_levels": [{"charges": "0/−1", "eV": {"HSE06": 0.91, "HISS": 1.13, "TASK": 0.7, "r²SCAN": 0.6}, "against Si": {"in the gap": ["HSE06", "HISS", "TASK", "r²SCAN"]}, "in_HSE06": {"both_charges_can_be_the_lowest": true, "mass_weighted_distortion_angstrom_root_u": 4.3, "from the edges of Si, eV": {"over_valence": 0.91, "under_conduction": 0.21}, "from the edges of amorphous SiO₂, eV": {"over_valence": 4.33, "under_conduction": 3.14}, "at the fixed atoms of charge 0": {"vertical_level_eV": 1.21, "relaxation_energy_eV": 0.29}, "at the fixed atoms of charge −1": {"vertical_level_eV": 0.61, "relaxation_energy_eV": 0.3}, "eV in a cell of twice the area": 0.96}}, {"charges": "−1/−2", "eV": {"HSE06": 1.3, "HISS": 1.64, "TASK": 1.17, "r²SCAN": 1.03}, "against Si": {"over the conduction edge": ["HSE06", "HISS", "TASK", "r²SCAN"]}, "in_HSE06": {"both_charges_can_be_the_lowest": true, "mass_weighted_distortion_angstrom_root_u": 2.9, "from the edges of Si, eV": {"over_valence": 1.3, "under_conduction": -0.17}, "from the edges of amorphous SiO₂, eV": {"over_valence": 4.72, "under_conduction": 2.76}, "at the fixed atoms of charge −2": {"vertical_level_eV": 1.08, "relaxation_energy_eV": 0.22}, "eV in a cell of twice the area": 1.33}}], "U = E(q+1) + E(q−1) − 2E(q), in eV, by q": {"0": {"r²SCAN": 1.17}, "−1": {"HSE06": 0.38, "HISS": 0.5, "TASK": 0.47, "r²SCAN": 0.43}}, "charge_states": [{"charge": "0", "formation_energy_eV": {"HSE06": 3.52, "HISS": 3.96, "r²SCAN": 3.49}, "in_HSE06": {"net_spin_moment_mu_B": 0, "atoms": [{"atom": "Si80", "bonds_angstrom": {"Si70": 2.374, "Si88": 2.381, "Si71": 2.54}, "bond_angles_degrees": [96.3, 100.9, 112.9], "iao_charge": 0.0, "iao_charge_in_the_clean_stack": 0.01}, {"atom": "Si94", "bonds_angstrom": {"Si86": 2.34, "Si102": 2.36, "Si101": 2.486}, "bond_angles_degrees": [93.6, 97.2, 98.9], "iao_charge": -0.13, "iao_charge_in_the_clean_stack": -0.12}, {"atom": "Si95", "bonds_angstrom": {"O203": 1.622, "O208": 1.667, "Si98": 2.355, "Si103": 2.448}, "bond_angles_degrees": [100.9, 102.5, 104.5, 111.1, 117.9, 119.4], "iao_charge": 1.07, "iao_charge_in_the_clean_stack": -0.11}, {"atom": "Si77", "bonds_angstrom": {"Si82": 2.341, "Si66": 2.353, "Si69": 2.475, "Si98": 2.524}, "bond_angles_degrees": [88.1, 95.2, 101.8, 103.0, 113.6, 153.7], "iao_charge": -0.01, "iao_charge_in_the_clean_stack": 0.0}, {"atom": "Si84", "bonds_angstrom": {"Si76": 2.32, "Si79": 2.338, "Si92": 2.382, "Si98": 2.42}, "bond_angles_degrees": [89.2, 102.7, 111.3, 112.0, 120.1, 121.1], "iao_charge": -0.03, "iao_charge_in_the_clean_stack": 0.0}, {"atom": "Si98", "bonds_angstrom": {"Si95": 2.355, "Si90": 2.402, "Si84": 2.42, "Si77": 2.524}, "bond_angles_degrees": [83.4, 90.1, 96.6, 110.3, 110.8, 157.9], "iao_charge": -0.14, "iao_charge_in_the_clean_stack": 1.06}, {"atom": "O203", "bonds_angstrom": {"Si123": 1.61, "Si95": 1.622}, "bond_angles_degrees": [141.6], "iao_charge": -0.91, "iao_charge_in_the_clean_stack": -0.91}, {"atom": "O208", "bonds_angstrom": {"Si99": 1.661, "Si95": 1.667}, "bond_angles_degrees": [151.7], "iao_charge": -0.87, "iao_charge_in_the_clean_stack": -0.88}], "distances_across_the_defect_angstrom": {"Si80–Si94": 2.79, "Si94–Si77": 3.72, "Si80–Si77": 3.76, "Si94–Si95": 4.67, "Si95–Si77": 4.79, "Si80–Si95": 5.11}, "new_bonds_angstrom": {"Si77–Si98": 2.52, "Si84–Si98": 2.42, "Si95–O203": 1.62, "Si95–O208": 1.67}, "broken_bonds_angstrom": {"Si84–Si95": 3.38, "Si98–O203": 3.31, "Si98–O208": 3.13}, "largest_move_of_a_host_atom_angstrom": {"within 5 Å": 2.05, "beyond": 0.39}, "localised_orbitals": [{"eV": 1.16, "spin": "both", "filling": 0.0, "share_on_the_near_atoms": 0.6, "largest_shares": {"Si80": 0.17, "Si94": 0.14, "Si71": 0.09, "Si64": 0.04}}], "included_correction_for_periodic_images_eV": 0.0, "near_atoms_angstrom": {"Si80": [1.41, 0.87, -1.1], "Si94": [1.47, -1.22, 0.75], "Si98": [-2.09, 0.32, 0.58], "Si77": [-1.64, -1.32, -1.29], "Si71": [0.0, 2.34, -2.63], "Si95": [-1.96, 1.27, 2.73], "Si101": [0.34, -2.81, 2.29], "Si88": [2.66, 2.52, 0.07], "Si84": [-2.88, 2.43, -0.31], "Si69": [-0.17, -2.74, -2.69], "Si70": [2.65, -0.18, -2.82], "Si102": [3.16, -0.52, 2.24], "Si86": [2.64, -2.9, -0.37], "Si66": [-2.88, -0.15, -2.91], "Si82": [-2.9, -2.9, -0.1], "O171": [-0.04, -1.96, 3.62], "O203": [-1.65, 0.14, 3.85], "Si90": [-3.95, -1.13, 1.03], "Si103": [-0.19, 2.92, 3.14], "Si79": [-1.42, 3.82, -1.49], "Si123": [-0.44, -0.67, 4.52], "Si76": [-4.3, 1.27, -1.73], "O208": [-3.55, 1.7, 2.98], "Si92": [-4.08, 3.97, 1.05], "Si99": [-4.96, 2.42, 2.51]}}, "change of HSE06's formation energy in a cell of twice the area, eV": -0.02, "higher_forms_without_the_electronic_search": {"r²SCAN": [{"eV_higher": 0.43, "net_spin_moment_mu_B": 0}, {"eV_higher": 0.62, "net_spin_moment_mu_B": 0, "new_bonds_angstrom": {"Si77–Si80": 2.38, "Si77–Si94": 2.39, "Si77–Si98": 2.45, "Si84–Si98": 2.4, "Si95–O203": 1.63, "Si95–O208": 1.67}, "broken_bonds_angstrom": {"Si66–Si77": 3.69, "Si69–Si77": 2.77, "Si77–Si82": 3.64, "Si84–Si95": 3.43, "Si98–O203": 3.26, "Si98–O208": 3.15}}]}}, {"charge": "−1", "formation_energy_eV": {"HSE06": 4.43, "HISS": 5.1, "r²SCAN": 4.09}, "in_HSE06": {"net_spin_moment_mu_B": 1, "atoms": [{"atom": "Si80", "bonds_angstrom": {"Si70": 2.367, "Si88": 2.385, "Si71": 2.439}, "bond_angles_degrees": [99.0, 103.4, 107.7], "iao_charge": -0.14, "iao_charge_in_the_clean_stack": 0.01}, {"atom": "Si94", "bonds_angstrom": {"Si86": 2.334, "Si102": 2.353, "Si101": 2.384}, "bond_angles_degrees": [95.8, 97.4, 100.5], "iao_charge": -0.26, "iao_charge_in_the_clean_stack": -0.12}, {"atom": "Si95", "bonds_angstrom": {"O203": 1.627, "O208": 1.671, "Si98": 2.339, "Si103": 2.455}, "bond_angles_degrees": [101.0, 103.1, 105.1, 110.6, 117.6, 118.9], "iao_charge": 1.06, "iao_charge_in_the_clean_stack": -0.11}, {"atom": "Si77", "bonds_angstrom": {"Si82": 2.354, "Si66": 2.361, "Si69": 2.456, "Si98": 2.475}, "bond_angles_degrees": [88.3, 94.5, 102.2, 102.4, 113.5, 154.4], "iao_charge": 0.01, "iao_charge_in_the_clean_stack": 0.0}, {"atom": "Si84", "bonds_angstrom": {"Si76": 2.318, "Si79": 2.346, "Si92": 2.38, "Si98": 2.415}, "bond_angles_degrees": [89.2, 102.7, 109.9, 112.9, 120.5, 121.1], "iao_charge": -0.04, "iao_charge_in_the_clean_stack": 0.0}, {"atom": "Si98", "bonds_angstrom": {"Si95": 2.339, "Si90": 2.413, "Si84": 2.415, "Si77": 2.475}, "bond_angles_degrees": [84.2, 91.1, 94.9, 110.3, 111.6, 156.3], "iao_charge": -0.1, "iao_charge_in_the_clean_stack": 1.06}, {"atom": "O203", "bonds_angstrom": {"Si123": 1.609, "Si95": 1.627}, "bond_angles_degrees": [144.0], "iao_charge": -0.91, "iao_charge_in_the_clean_stack": -0.91}, {"atom": "O208", "bonds_angstrom": {"Si99": 1.668, "Si95": 1.671}, "bond_angles_degrees": [152.1], "iao_charge": -0.88, "iao_charge_in_the_clean_stack": -0.88}], "distances_across_the_defect_angstrom": {"Si80–Si94": 3.21, "Si80–Si77": 3.65, "Si94–Si77": 3.76, "Si94–Si95": 4.54, "Si95–Si77": 4.71, "Si80–Si95": 5.03}, "new_bonds_angstrom": {"Si77–Si98": 2.48, "Si84–Si98": 2.42, "Si95–O203": 1.63, "Si95–O208": 1.67}, "broken_bonds_angstrom": {"Si84–Si95": 3.39, "Si98–O203": 3.28, "Si98–O208": 3.12}, "largest_move_of_a_host_atom_angstrom": {"within 5 Å": 2.11, "beyond": 0.43}, "hirshfeld_spins": {"Si94": 0.24, "Si80": 0.24, "Si71": 0.07, "Si101": 0.06}, "hyperfine_couplings_MHz": [{"atom": "Si80", "isotope": "Si-29", "isotropic": -461.6, "principal_values": [-509.5, -441.1, -434.3]}, {"atom": "Si94", "isotope": "Si-29", "isotropic": -407.8, "principal_values": [-458.3, -384.3, -380.8]}, {"atom": "Si101", "isotope": "Si-29", "isotropic": -105.1, "principal_values": [-115.8, -100.7, -98.9]}, {"atom": "Si71", "isotope": "Si-29", "isotropic": -80.8, "principal_values": [-95.1, -74.9, -72.3]}], "localised_orbitals": [{"eV": 0.14, "spin": "down", "filling": 1.0, "share_on_the_near_atoms": 0.57, "largest_shares": {"Si80": 0.12, "Si94": 0.1, "Si98": 0.06, "Si77": 0.05}}, {"eV": 0.67, "spin": "up", "filling": 1.0, "share_on_the_near_atoms": 0.68, "largest_shares": {"Si80": 0.2, "Si94": 0.2, "Si71": 0.07, "Si101": 0.05}}, {"eV": 1.49, "spin": "down", "filling": 0.0, "share_on_the_near_atoms": 0.52, "largest_shares": {"Si80": 0.14, "Si94": 0.14, "Si71": 0.05, "Si101": 0.03}}], "included_correction_for_periodic_images_eV": 0.05, "near_atoms_angstrom": {"Si80": [1.23, 1.0, -1.22], "Si98": [-2.07, 0.33, 0.52], "Si94": [1.4, -1.34, 0.97], "Si77": [-1.61, -1.29, -1.3], "Si95": [-1.93, 1.22, 2.68], "Si88": [2.62, 2.49, 0.01], "Si71": [0.01, 2.48, -2.73], "Si84": [-2.86, 2.44, -0.35], "Si69": [-0.16, -2.7, -2.69], "Si70": [2.59, -0.11, -2.81], "Si101": [0.41, -2.93, 2.43], "Si86": [2.61, -2.9, -0.28], "Si102": [3.18, -0.57, 2.3], "Si82": [-2.86, -2.89, -0.1], "Si66": [-2.87, -0.12, -2.91], "O203": [-1.62, 0.04, 3.76], "Si90": [-3.93, -1.13, 1.01], "Si103": [-0.18, 2.87, 3.12], "O171": [-0.04, -2.11, 3.79], "Si79": [-1.43, 3.88, -1.53], "Si123": [-0.44, -0.73, 4.53], "Si76": [-4.32, 1.28, -1.73], "O208": [-3.53, 1.64, 2.95], "Si92": [-4.08, 3.93, 1.04], "Si99": [-4.96, 2.36, 2.49]}}, "change of HSE06's formation energy in a cell of twice the area, eV": 0.03, "higher_forms_without_the_electronic_search": {"r²SCAN": [{"eV_higher": 0.21, "net_spin_moment_mu_B": 1, "new_bonds_angstrom": {"Si84–Si98": 2.36, "Si94–Si95": 2.61, "Si95–O203": 1.67}, "broken_bonds_angstrom": {"Si84–Si95": 4.03, "Si98–O203": 2.9}}, {"eV_higher": 0.27, "net_spin_moment_mu_B": 1}, {"eV_higher": 0.31, "net_spin_moment_mu_B": 1, "new_bonds_angstrom": {"Si80–Si94": 2.45, "Si80–Si95": 2.54}, "broken_bonds_angstrom": {"Si70–Si80": 2.89, "Si71–Si80": 3.41, "Si80–Si88": 2.7}}]}}, {"charge": "−2", "formation_energy_eV": {"HSE06": 5.73, "HISS": 6.73, "r²SCAN": 5.13}, "in_HSE06": {"net_spin_moment_mu_B": 0, "atoms": [{"atom": "Si80", "bonds_angstrom": {"Si70": 2.372, "Si71": 2.399, "Si88": 2.417}, "bond_angles_degrees": [99.3, 101.7, 102.2], "iao_charge": -0.25, "iao_charge_in_the_clean_stack": 0.01}, {"atom": "Si94", "bonds_angstrom": {"Si101": 2.334, "Si86": 2.348, "Si102": 2.36}, "bond_angles_degrees": [93.7, 95.1, 100.4], "iao_charge": -0.39, "iao_charge_in_the_clean_stack": -0.12}, {"atom": "Si95", "bonds_angstrom": {"O203": 1.631, "O208": 1.674, "Si98": 2.323, "Si103": 2.459}, "bond_angles_degrees": [101.3, 103.5, 105.7, 110.5, 116.8, 118.6], "iao_charge": 1.05, "iao_charge_in_the_clean_stack": -0.11}, {"atom": "Si77", "bonds_angstrom": {"Si66": 2.368, "Si82": 2.379, "Si98": 2.442, "Si69": 2.446}, "bond_angles_degrees": [87.8, 94.1, 100.5, 102.8, 111.7, 156.7], "iao_charge": 0.02, "iao_charge_in_the_clean_stack": 0.0}, {"atom": "Si84", "bonds_angstrom": {"Si76": 2.316, "Si79": 2.352, "Si92": 2.382, "Si98": 2.411}, "bond_angles_degrees": [89.2, 102.9, 108.9, 113.4, 120.0, 121.7], "iao_charge": -0.04, "iao_charge_in_the_clean_stack": 0.0}, {"atom": "Si98", "bonds_angstrom": {"Si95": 2.323, "Si84": 2.411, "Si90": 2.418, "Si77": 2.442}, "bond_angles_degrees": [85.6, 92.1, 93.9, 110.4, 111.5, 155.0], "iao_charge": -0.06, "iao_charge_in_the_clean_stack": 1.06}, {"atom": "O203", "bonds_angstrom": {"Si123": 1.609, "Si95": 1.631}, "bond_angles_degrees": [145.0], "iao_charge": -0.91, "iao_charge_in_the_clean_stack": -0.91}, {"atom": "O208", "bonds_angstrom": {"Si99": 1.672, "Si95": 1.674}, "bond_angles_degrees": [151.8], "iao_charge": -0.88, "iao_charge_in_the_clean_stack": -0.88}], "distances_across_the_defect_angstrom": {"Si80–Si94": 3.37, "Si80–Si77": 3.44, "Si94–Si77": 3.72, "Si94–Si95": 4.41, "Si95–Si77": 4.65, "Si80–Si95": 4.95}, "new_bonds_angstrom": {"Si77–Si98": 2.44, "Si84–Si98": 2.41, "Si95–O203": 1.63, "Si95–O208": 1.67}, "broken_bonds_angstrom": {"Si84–Si95": 3.41, "Si98–O203": 3.27, "Si98–O208": 3.12}, "largest_move_of_a_host_atom_angstrom": {"within 5 Å": 2.13, "beyond": 0.48}, "localised_orbitals": [{"eV": 0.51, "spin": "both", "filling": 1.0, "share_on_the_near_atoms": 0.58, "largest_shares": {"Si80": 0.13, "Si94": 0.11, "Si98": 0.07, "Si77": 0.06}}, {"eV": 1.12, "spin": "both", "filling": 1.0, "share_on_the_near_atoms": 0.68, "largest_shares": {"Si94": 0.21, "Si80": 0.19, "Si71": 0.06, "Si101": 0.05}}], "included_correction_for_periodic_images_eV": 0.16, "near_atoms_angstrom": {"Si80": [1.06, 1.01, -1.28], "Si98": [-2.05, 0.33, 0.5], "Si94": [1.31, -1.37, 1.09], "Si77": [-1.54, -1.24, -1.3], "Si95": [-1.93, 1.17, 2.66], "Si88": [2.57, 2.44, -0.04], "Si84": [-2.85, 2.44, -0.37], "Si71": [0.02, 2.55, -2.79], "Si70": [2.55, -0.06, -2.79], "Si69": [-0.14, -2.69, -2.69], "Si86": [2.57, -2.87, -0.21], "Si101": [0.46, -3.0, 2.53], "Si102": [3.18, -0.64, 2.33], "Si82": [-2.81, -2.87, -0.12], "O203": [-1.6, -0.02, 3.72], "Si66": [-2.86, -0.1, -2.9], "Si90": [-3.91, -1.13, 0.99], "Si103": [-0.17, 2.83, 3.1], "Si79": [-1.44, 3.9, -1.55], "O171": [-0.04, -2.2, 3.89], "Si123": [-0.44, -0.78, 4.53], "Si76": [-4.33, 1.28, -1.73], "O208": [-3.52, 1.6, 2.94], "Si92": [-4.09, 3.91, 1.04], "Si99": [-4.96, 2.31, 2.47]}}, "change of HSE06's formation energy in a cell of twice the area, eV": 0.07, "higher_forms_without_the_electronic_search": {"r²SCAN": [{"eV_higher": 0.12, "net_spin_moment_mu_B": 0, "new_bonds_angstrom": {"Si84–Si98": 2.36, "Si94–Si95": 2.57, "Si95–O203": 1.68}, "broken_bonds_angstrom": {"Si84–Si95": 4.02, "Si98–O203": 2.89}}]}}], "HSE06's levels beyond that range, without the electronic search, eV": {"+1/0": -0.71, "+2/0": -0.5}, "charges_tried_and_not_held": {"r²SCAN": {"+4": "a hole lay in the stack's own filled states, wholly or in part", "+3": "a hole lay in the stack's own filled states, wholly or in part", "−3": "an electron lay in the stack's own empty states, wholly or in part", "−4": "an electron lay in the stack's own empty states, wholly or in part"}}, "agreement_of_the_functionals": {"formation_energies_of_one_sign": "3 of 3"}, "run_times": ["r²SCAN relaxation in our DFT code, 73 runs (207 to 208 atoms): 37 to 1,988 s each on 16 vCPUs (AMD EPYC, AMD EPYC 9755, AMD EPYC 9R45, Intel Xeon, Intel Xeon 6975P-C, Intel Xeon Platinum 8259CL, Intel Xeon Platinum 8488C).", "search of the defect's forms with the learned potential PET-MAD, 2 runs (207 atoms): 229 to 363 s each on 16 vCPUs (AMD EPYC, Intel Xeon).", "r²SCAN single point with a search for lower states in our DFT code, 9 runs (207 to 208 atoms): 67 to 714 s each on 16 vCPUs (AMD EPYC, Intel Xeon).", "r²SCAN rough single points on the proposed forms in our DFT code, 8 runs (207 atoms): 40 to 105 s each on 16 vCPUs (AMD EPYC, Intel Xeon, Intel Xeon 6975P-C).", "relaxations with a learned potential, and not DFT, 10 runs (207 atoms): 4 to 13 s each on one shared H100.", "r²SCAN single point with a search for lower states in our DFT code, 3 runs (207 atoms): 19 to 22 s each on one H100.", "HSE06 relaxation in our DFT code, 2 runs (208 to 416 atoms): 17 to 32 s each on one H200.", "HSE06 single point with a search for lower states in our DFT code (208 atoms): 27 s on one H200.", "HSE06 relaxation in our DFT code, 6 runs (207 atoms): 13 to 32 s each on one H100.", "HSE06 single point with a search for lower states in our DFT code, 3 runs (207 atoms): 27 to 29 s each on one H100.", "HISS single point with a search for lower states in our DFT code, 3 runs (207 atoms): 40 to 43 s each on one H100.", "HISS single point with a search for lower states in our DFT code (208 atoms): 50 s on one H200.", "TASK single point with a search for lower states in our DFT code, 3 runs (207 atoms): 10 to 11 s each on one H100.", "TASK single point with a search for lower states in our DFT code (208 atoms): 72 s on 16 vCPUs (AMD EPYC).", "HSE06 single point with a search for lower states in our DFT code, 4 runs (207 atoms): 664 to 4,041 s each on 16 vCPUs (AMD EPYC, Intel Xeon).", "r²SCAN relaxation in our DFT code (208 atoms): 11 s on one H100.", "HSE06 relaxation in our DFT code, 3 runs (415 atoms): 464 to 1,913 s each on 32 vCPUs (AMD EPYC, AMD EPYC 9755, Intel Xeon)."]}